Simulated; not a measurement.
{"formula": "PbS", "space_group": "Fm-3m", "property": "the optical frequencies, with the atoms that move in each", "method": {"name": "lattice dynamics at Γ, starting from the crystal as relaxed in r²SCANh", "program": "our DFT code", "run_in": "r²SCANh", "as_run": ["Our DFT code calculated the vibrations at Γ by perturbation theory in r²SCANh, for the relaxed crystal."], "in_general": "The harmonic frequencies at the zone centre of the primitive cell are calculated in the ground state's own method and magnetic order, for a metal or an insulator. They leave out the longitudinal shift, anharmonicity and the rest of the zone, so they can't show that a crystal is stable. Against 15 or more crystals' measurements, r²SCAN's and HSE06's highest frequency was typically 2 or 3% off, more if soft. Our DFT code gives the force constants, or VASP the forces on displaced atoms, from which our own scripts take them. The scripts impose the crystal's symmetry and the acoustic sum rule, and find the modes."}, "notes": ["Our DFT code calculated the vibrations at Γ by perturbation theory in r²SCANh, for the relaxed crystal."], "structure": {"cell": {"a": 5.964}, "sites": [["Pb", "4a", 0, 0, 0], ["S", "4b", 0.5, 0.5, 0.5]], "relaxed_in": "r²SCANh", "starting_structure": "a measured one from the Crystallography Open Database"}, "values": {"lowest_optical_vibration_at_Γ_in_cm⁻¹": 32, "highest_vibration_at_Γ_without_the_longitudinal_shift_in_cm⁻¹": 32}, "notes_on_the_results": {"notes": ["Optical vibrations at Γ in cm⁻¹: 32 (×3). Its kinetic energy is 87% S and 13% Pb. In a polar crystal these are the transverse frequencies.", "Each element's frequency in cm⁻¹, if one of its atoms moved in every primitive cell, all in step, with the other atoms held, as a root mean square over sites and directions: Pb 12 and S 30. The root mean square of all the frequencies at Γ, with the three acoustic ones as zero, is 23 cm⁻¹."]}, "run_times": {"this_calculation": ["Our DFT code, r²SCANh DFPT Γ-point phonons with their ground state (2 atoms, 9×9×9 k-mesh): 79 s on 32 vCPUs (Intel Xeon)."]}}